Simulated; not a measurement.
{"formula": "CaMgCu2Ge2", "space_group": "P-3m1", "property": "plasma frequency and Fermi velocity", "method": {"name": "r²SCAN", "program": "The DFT code and BoltzTraP2 26.3.1", "known_error": "In our tests on 28 metals, its plasma frequencies missed the measured ones by 13% in the median and were mostly too high, most of all in the magnets Fe and FeSn, at 1.7 and 2.6 times the measured."}, "notes": ["BoltzTraP2 interpolated the bands from 604 irreducible k-points. The sums over the Fermi surface are at 300 K, without spin–orbit coupling. The plasma frequency is Drude's, unscreened. All electrons are taken to have one mean free path λ, which isn't calculated. Correlations that make electrons heavier are left out."], "values": {"plasma_frequency_eV": 4.78, "rms_fermi_velocity_1e5_m_per_s": 6.88, "resistivity_times_mean_free_path_1e-16_ohm_m2": 15.4, "lowest_plasma_frequency_eV": 4.4, "highest_plasma_frequency_eV": 4.96, "resistivity_times_mean_free_path_along_best_axis_1e-16_ohm_m2": 14.7, "resistivity_times_mean_free_path_along_worst_axis_1e-16_ohm_m2": 17.2}, "structure": {"cell": {"a": 4.204, "c": 6.938}, "sites": [["Ca", "1a", 0, 0, 0], ["Mg", "1b", 0, 0, 0.5], ["Cu", "2d", "1/3", "2/3", 0.3177], ["Ge", "2d", "1/3", "2/3", 0.7212]], "relaxed_in": "r²SCAN", "starting_structure": "a calculated one from the Alexandria database"}, "ground_state": {"method": "r²SCAN", "program": "dft", "energy_above_hull_meV_per_atom": 37, "magnetic_order": "none"}, "notes_on_the_results": {"notes": ["The plasma frequency is 4.96 eV in the ab plane and 4.40 along c, with a root mean square of 4.78. On their own k-mesh, these sums have 0.33 states per eV and atom at the Fermi level.", "The resistivity times λ is 14.7 × 10⁻¹⁶ Ω m² in the ab plane and 17.2 along c, with a harmonic mean of 15.4."]}, "run_times": {"this_property": ["r²SCAN single point with band energies, 2 runs (6 atoms, 450 k-points): 15 s (bands at 94 k-points) and 21 s (bands at 231 k-points) on 4 vCPUs (AMD EPYC).", "r²SCAN single point with band energies, 3 runs (6 atoms, 450 k-points): from 10 s (bands at 604 k-points) to 11 s (bands at 320 k-points) on 16 vCPUs (AMD EPYC), summing to 32 s.", "BoltzTraP2, band interpolation and Boltzmann transport, 3 runs (6 atoms, 5 bands): from 7 s (231 irreducible k-points) to 9 s (604 irreducible k-points) on 4 vCPUs (AMD EPYC), summing to 24 s.", "Together these used 13 vCPU-minutes."]}}